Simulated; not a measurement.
{"formula": "BaCuAs", "space_group": "P-6m2", "property": "Raman spectrum", "method": {"name": "harmonic modes at Γ, from force constants by displacements in r²SCAN+rVV10, and Born charges and Raman tensors by perturbation theory in r²SCAN, with Placzek's formula for a powder's areas at 532 nm and 300 K, off resonance", "program": "The DFT code, with our own scripts for the modes, their symmetries and their areas", "known_error": "In our tests on 40 insulators, half of 110 measured Raman lines were met within 1.4%, and nine in ten within 7%."}, "notes": ["Strongest means of largest area. Widths aren't calculated, and a narrow line may stand taller.", "Only a few kinds of bond are examined in naming a mode's motion, so it may also stretch others.", "Copper's filled 3d levels lie too high in r²SCAN, which often makes the gap far too narrow, so the electrons' response may be several times too large.", "Stability away from Γ wasn't calculated."], "caution": "Some of these results are doubtful; see the notes after them.", "values": {"lines_allowed_by_symmetry": 2, "strongest_line_cm-1": null, "strongest_line_percent_of_area": null, "strongest_line_efficiency_1e-9_per_cm_per_sr": null, "total_efficiency_1e-9_per_cm_per_sr": null, "lines": [{"frequency_cm-1": 102, "symmetry": "E′", "area_percent_of_strongest": null, "kinetic_energy_and_motion": "Ba 49%, Cu 32%, As 19%"}, {"frequency_cm-1": 186, "symmetry": "E′", "area_percent_of_strongest": null, "kinetic_energy_and_motion": "As 54%, Cu 45%; stretches Cu–As"}], "optical_modes_by_where_symmetry_allows_them": {"infrared": "2A2″", "Raman and infrared": "2E′"}, "mean_electronic_permittivity": 12.03}, "structure": {"cell": {"a": 4.292, "c": 4.626}, "sites": [["Ba", "1a", 0, 0, 0], ["Cu", "1d", "1/3", "2/3", 0.5], ["As", "1f", "2/3", "1/3", 0.5]], "relaxed_in": "r²SCAN+rVV10", "starting_structure": "a calculated one from the Alexandria database"}, "ground_state": {"method": "r²SCAN+rVV10", "program": "dft", "energy_above_hull_meV_per_atom": 0, "magnetic_order": "none"}, "notes_on_the_results": {"notes": ["In r²SCAN+rVV10 the crystal has almost no gap, so any laser would be in resonance. So the lines' areas are unsettled, and nothing that rests on them counts as a value.", "By the unsettled areas, the line of largest area, at 186 cm⁻¹ and of symmetry E′, has an efficiency of 2264 × 10⁻⁹ per cm and steradian, and 91% of the area of all the transverse lines. Together, they have 2476 × 10⁻⁹ per cm and steradian.", "With a least direct gap of only 0.92 eV in r²SCAN+rVV10, the Raman strengths are rough, and in our test a gap of 1.2 eV gave ZnO the wrong strongest line. They grow fast as a gap narrows, so any error in the gap shows in them, and a laser of 2.33 eV that is near the real gap, or above it, gives other strengths, by resonance.", "Polar modes are given at their transverse frequencies, with only the Raman area that is scattered within about 15 cm⁻¹ of those. Their longitudinal and oblique waves scatter at other frequencies, up to 203 cm⁻¹, and are left out of the lines, the total and the shares.", "The remaining notes are on the crystal's structure and ground state.", "In r²SCAN+rVV10, a gap as narrow as this crystal's is often half the real one, or less."]}, "run_times": {"this_property": ["r²SCAN+rVV10 finite-difference Γ-point phonons with their ground state (3 atoms, 7×7×7 k-mesh): 34 s on 4 vCPUs (AMD EPYC).", "r²SCAN DFPT permittivity and Born charges with their ground state (3 atoms, 7×7×7 k-mesh, 2,548-point k-mesh for the density and further k-points of its own for the field's response): 1.9 min on 4 vCPUs (AMD EPYC).", "r²SCAN DFPT Raman tensors and χ⁽²⁾ with their ground state (3 atoms, 180 k-points, 3,840-point k-mesh for the density and further k-points of its own for the field's response): 7.2 min on 16 vCPUs (AMD EPYC).", "Together these used 2.1 vCPU-hours."]}}